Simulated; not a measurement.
{"formula": "ZnS", "space_group": "P6_3mc", "property": "elastic stiffness", "method": {"name": "r²SCAN, from the stresses under strains of about 1% with the atoms relaxed, at 0 K", "program": "dft", "known_error": "In our tests of r²SCAN on semiconductors and insulators without moments, the bulk modulus was typically 6% from the measured one (167 crystals), and the shear modulus 4%, mostly too high (57)."}, "notes": ["The constants are the independent ones, in Voigt's notation, with x along a and y in the plane of a and b.", "The first three moduli are a polycrystal's, as Hill's means of Reuss's and Voigt's bounds, and they give the sound speeds and the Debye temperature. The hydrostatic bulk modulus is a single crystal's, in the limit of zero pressure. The minimum conductivity is Cahill's estimate of what vibrations alone would carry in the same solid fully disordered, at high temperature, and isn't the crystal's.", "An elastically stable crystal can still have unstable vibrations.", "The remaining notes are on the crystal's structure and ground state.", "The gap in r²SCAN is typically 20 to 30% too narrow, by our tests."], "values": {"bulk_modulus_GPa": 78.4, "shear_modulus_GPa": 35.8, "young_modulus_GPa": 93.1, "poisson_ratio": 0.3, "elastically_stable": true, "elastic_constants_GPa": {"C11": 130, "C12": 59.8, "C13": 45.1, "C33": 146, "C44": 30.8}, "density_g_per_cm3": 4.13, "hydrostatic_bulk_modulus_GPa": 78.4, "bulk_modulus_bounds_GPa": [78.4, 78.4], "shear_modulus_bounds_GPa": [35.2, 36.3], "universal_anisotropy_index": 0.17, "bulk_over_shear_modulus": 2.19, "young_moduli_along_x_y_z_GPa": [97.5, 97.5, 125], "linear_compressibilities_along_x_y_z_per_TPa": [4.28, 4.28, 4.19], "longitudinal_sound_speed_km_per_s": 5.52, "transverse_sound_speed_km_per_s": 2.94, "mean_sound_speed_km_per_s": 3.29, "debye_temperature_K": 363, "minimum_lattice_thermal_conductivity_W_per_m_K": 0.87}, "measured": ["Measured on ZnS (phase not stated): Debye temperature 310 K.", "Measured on ZnS (F-43m): Debye temperature 346 K (from elastic constants, from measured elastic constants).", "Measured on ZnS (zinc blende, F-43m): Debye temperature 329 K (from elastic constants).", "Measured on ZnS (phase not stated): Poisson's ratio 0.29.", "Measured on ZnS (F-43m): Poisson's ratio 0.28 (Cleartran grade).", "Measured on ZnS (phase not stated): Poisson's ratio 0.29 (FLIR grade).", "Measured on ZnS (phase not stated): Young's modulus 74.5 GPa.", "Measured on ZnS (F-43m): Young's modulus 87.6 GPa.", "Measured on ZnS (F-43m): Young's modulus 74.5 GPa (Cleartran grade).", "Measured on ZnS (sphalerite, F-43m): bulk modulus 77.1 GPa (298 K, adiabatic).", "Measured on ZnS (sphalerite, F-43m): bulk modulus 77.1 GPa (298 K, adiabatic, from single-crystal constants).", "Measured on ZnS (sphalerite, F-43m): bulk modulus 75.2 GPa (isotropic polycrystal average).", "Measured on ZnS (phase not stated): density 4.1 g/cm³.", "Measured on ZnS (phase not stated): density 4.102 g/cm³.", "Measured on ZnS (wurtzite, P63mc): density 4.1 g/cm³ (synthetic).", "Measured on ZnS (F-43m): longitudinal speed of sound 5.4 km/s (from the elastic moduli and density).", "Measured on ZnS (sphalerite, F-43m): longitudinal speed of sound 5.36 km/s.", "Measured on ZnS (β, F-43m): longitudinal speed of sound 5.51 km/s.", "Measured on ZnS (β, F-43m): shear modulus 31.2 GPa.", "Measured on ZnS (cubic, F-43m): shear modulus 31.5 GPa.", "Measured on ZnS (sphalerite, F-43m): shear modulus 32.3 GPa (isotropic polycrystal average).", "Measured on ZnS (sphalerite, F-43m): transverse speed of sound 2.56 km/s (mean value for mineral).", "Measured on ZnS (sphalerite, F-43m): transverse speed of sound 2.56 km/s."], "structure": {"cell": {"a": 3.811, "c": 31.137}, "sites": [["Zn", "2a", 0, 0, 0], ["Zn", "2a", 0, 0, 0.2002], ["Zn", "2b", "1/3", "2/3", 0.1001], ["Zn", "2b", "1/3", "2/3", 0.4001], ["Zn", "2b", "1/3", "2/3", 0.8001], ["S", "2a", 0, 0, 0.0749], ["S", "2a", 0, 0, 0.2751], ["S", "2b", "1/3", "2/3", 0.1752], ["S", "2b", "1/3", "2/3", 0.475], ["S", "2b", "1/3", "2/3", 0.8751]], "relaxed_in": "r²SCAN", "starting_structure": "a measured one from the Crystallography Open Database"}, "ground_state": {"method": "r²SCAN", "program": "dft", "energy_above_hull_meV_per_atom": 0, "magnetic_order": "none"}, "run_times": {"this_property": ["r²SCAN relaxation in a fixed cell for the elastic constants, 5 runs (20 atoms, 64 k-points): from 8 s (1 step) to 62 s (3 steps) on 16 vCPUs, summing to 2.1 min."]}}